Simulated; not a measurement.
{"formula": "LaRu2SnP", "space_group": "P4/nmm", "property": "plasma frequency and Fermi velocity", "method": {"name": "r²SCAN", "program": "The DFT code and BoltzTraP2 26.3.1", "known_error": "In our tests on 28 metals, its plasma frequencies missed the measured ones by 13% in the median and were mostly too high, most of all in the magnets Fe and FeSn, at 1.7 and 2.6 times the measured."}, "notes": ["BoltzTraP2 interpolated the bands from 276 irreducible k-points. The sums over the Fermi surface are at 300 K, without spin–orbit coupling. The plasma frequency is Drude's, unscreened. All electrons are taken to have one mean free path λ, which isn't calculated. Correlations that make electrons heavier are left out."], "values": {"plasma_frequency_eV": 3.66, "rms_fermi_velocity_1e5_m_per_s": 3.68, "resistivity_times_mean_free_path_1e-16_ohm_m2": 14.8, "lowest_plasma_frequency_eV": 2.63, "highest_plasma_frequency_eV": 4.08, "resistivity_times_mean_free_path_along_best_axis_1e-16_ohm_m2": 12.3, "resistivity_times_mean_free_path_along_worst_axis_1e-16_ohm_m2": 24.6}, "structure": {"origin_choice": 2, "cell": {"a": 4.253, "c": 10.386}, "sites": [["La", "2c", 0.25, 0.25, 0.2356], ["Ru", "2a", 0.75, 0.25, 0], ["Ru", "2c", 0.25, 0.25, 0.664], ["Sn", "2b", 0.75, 0.25, 0.5], ["P", "2c", 0.25, 0.25, 0.8889]], "relaxed_in": "r²SCAN", "starting_structure": "a calculated one from the Open Quantum Materials Database"}, "ground_state": {"method": "r²SCAN", "program": "dft", "energy_above_hull_meV_per_atom": 56, "magnetic_order": "none"}, "notes_on_the_results": {"notes": ["The plasma frequency is 4.08 eV in the ab plane and 2.63 along c, with a root mean square of 3.66. On their own k-mesh, these sums have 0.71 states per eV and atom at the Fermi level.", "The resistivity times λ is 12.3 × 10⁻¹⁶ Ω m² in the ab plane and 24.6 along c, with a harmonic mean of 14.8."]}, "run_times": {"this_property": ["r²SCAN single point with band energies (10 atoms, 256 k-points, bands at 50 k-points): 16 s on 4 vCPUs (AMD EPYC).", "r²SCAN single point with band energies, 4 runs (10 atoms, 256 k-points): from 10 s (bands at 126 k-points) to 15 s (bands at 320 k-points) on 16 vCPUs (AMD EPYC), summing to 49 s.", "BoltzTraP2, band interpolation and Boltzmann transport, 3 runs (10 atoms, 7 bands): from 3 s (50 irreducible k-points) to 3 s (276 irreducible k-points) on 4 vCPUs (Intel Xeon), summing to 9 s.", "Together these used 15 vCPU-minutes."]}}